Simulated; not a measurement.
{"formula": "SmAsO4", "space_group": "I4_1/a", "property": "Seebeck coefficient against doping and temperature", "of": {"carriers": "holes"}, "method": {"name": "Boltzmann equation at a constant relaxation time, on HSE06's bands without spin–orbit coupling, as our own script fitted them to its levels and r²SCAN's", "program": "Our DFT code and BoltzTraP2 26.3.1", "known_error": "In our only tests with gaps over 1 eV in r²SCAN, on three oxides and TiCoSb, whose gaps reach 2.2 eV, it fell short of all 14 measured coefficients, typically by a third. Those tests were with spin–orbit coupling."}, "notes": ["BoltzTraP2 interpolated the bands from 187 k-points that symmetry leaves distinct, and misses further points near the edges by about 1 meV.", "Each mass is that of one parabolic band with as many holes and the same conductivity or Seebeck coefficient.", "The values without an axis are for grains of all orientations side by side.", "While one sign of carrier conducts, the coefficient depends on how the relaxation time changes with energy, and not on its length. The second set of values has scattering in proportion to the density of states, which in doped crystals missed measurements by more, nearly always falling short, and sometimes had the wrong sign.", "Doping only moves the Fermi level in the static crystal's bands, which is crude at 10²¹ per cm³. Phonon drag and polarons are left out, and whether the crystal can be so doped or so heated isn't calculated.", "The remaining notes are on the crystal's structure and ground state.", "Sm is calculated as trivalent, with its 4f electrons held in the core, so their moment and levels are left out. Its PAW file is pslibrary's, regenerated with an added f projector that was set by agreement with VASP.", "Sm's empty 4f level may really lie below the conduction band, and narrow the gap.", "The gap in r²SCAN is usually too narrow, unless a real 4f level lies inside it."], "caution": "Some of these results are doubtful; see the notes after them.", "values": {"net_doping_per_cm3": [1e+18, 1e+19, 1e+20, 1e+21], "seebeck_coefficient_microvolt_per_K": {"300 K": [748, 550, 353, 168], "600 K": [832, 634, 436, 241], "900 K": [877, 678, 480, 284]}, "seebeck_coefficient_with_scattering_by_density_of_states_microvolt_per_K": {"300 K": [694, 496, 299, 114], "600 K": [780, 581, 384, 191], "900 K": [839, 641, 443, 249]}, "seebeck_coefficient_by_axis_microvolt_per_K": {"a": {"300 K": [749, 551, 354, 168], "600 K": [828, 629, 431, 236], "900 K": [865, 666, 468, 270]}, "c": {"300 K": [744, 546, 349, 165], "600 K": [848, 650, 453, 261], "900 K": [916, 718, 520, 326]}}, "conductivity_over_relaxation_time_1e18_per_ohm_m_s": {"300 K": [0.0073, 0.073, 0.73, 6.9], "600 K": [0.0057, 0.057, 0.57, 5.4], "900 K": [0.0045, 0.045, 0.45, 4.4]}, "conductivity_over_relaxation_time_by_axis_1e18_per_ohm_m_s": {"a": {"300 K": [0.0088, 0.088, 0.88, 8.4], "600 K": [0.0068, 0.068, 0.68, 6.4], "900 K": [0.0052, 0.052, 0.52, 5.0]}, "c": {"300 K": [0.0044, 0.044, 0.44, 4.1], "600 K": [0.0035, 0.035, 0.35, 3.3], "900 K": [0.0032, 0.032, 0.32, 3.1]}}, "fermi_level_below_the_valence_band_top_eV": {"300 K": [-0.16, -0.1, -0.04, 0.03], "600 K": [-0.39, -0.27, -0.15, -0.02], "900 K": [-0.63, -0.45, -0.27, -0.09]}, "conductivity_mass_in_electron_masses": {"300 K": [3.8, 3.8, 3.9, 4.1], "600 K": [5.0, 5.0, 5.0, 5.2], "900 K": [6.2, 6.2, 6.2, 6.5]}, "seebeck_mass_in_electron_masses": {"300 K": [7.2, 7.2, 7.2, 7.2], "600 K": [6.9, 6.9, 6.9, 6.8], "900 K": [6.5, 6.5, 6.5, 6.4]}, "highest_power_factor_over_relaxation_time_1e10_W_per_m_K2_s": {"300 K": 19, "600 K": 31, "900 K": 35}, "doping_at_that_power_factor_per_cm3": {"300 K": 1e+21, "600 K": 1e+21, "900 K": 1e+21}, "seebeck_coefficient_at_that_power_factor_microvolt_per_K": {"300 K": 168, "600 K": 241, "900 K": 284}, "gap_of_these_bands_eV": 6.17}, "structure": {"origin_choice": 2, "cell": {"a": 5.071, "c": 11.456}, "sites": [["Sm", "4a", 0, 0.25, 0.125], ["As", "4b", 0, 0.25, 0.625], ["O", "16f", 0.1395, 0.0023, 0.703]], "relaxed_in": "r²SCAN", "starting_structure": "a calculated one from the Materials Project"}, "ground_state": {"method": "r²SCAN", "program": "our DFT code", "energy_above_hull_meV_per_atom": 0, "magnetic_order_without_4f_moments": "none"}, "notes_on_the_results": {"notes": ["The bands are r²SCAN's, corrected by a fit to HSE06's own levels at 56 k-points. Near the edges the fit misses a point that is left out of it by about 2 meV, on average.", "The bands have a gap of 6.17 eV, against a gap of 4.96 eV in r²SCAN. The 4f electrons of Sm are held in the core. That leaves out their moments, which would scatter the carriers, and their levels, which may lie in the gap and trap them.", "Within 0.3 eV of their top, the valence bands have maxima at Γ (one valley, shared by 2 bands).", "These bands leave out spin–orbit coupling, which our DFT code can't give with the PAW files that we made to hold 4f in the core. It would change the coefficient wherever it splits or moves a band's edge, and may well split the holes', which several bands share. In VASP's r²SCAN, the bands have a gap of 4.86 eV with it, and a gap of 4.88 eV without.", "The highest power factor is sought among the dopings of 10¹⁷ to 10²¹ per cm³ that give the coefficient the carriers' own sign, and leave the Fermi level within 0.5 eV of the gap. At 300, 600 and 900 K it is still rising at one of those limits."]}, "run_times": {"this_property": ["Our DFT code, r²SCAN single point with band energies, 4 runs (12 atoms, 75 k-points): from 10 s (bands at 9 k-points) to 28 s (bands at 44 k-points) on 4 vCPUs (Intel Xeon), summing to 65 s.", "Our DFT code, r²SCAN single point with band energies (12 atoms, 75 k-points, bands at 169 k-points): 12 s on 16 vCPUs (Intel Xeon).", "Gaussian-process model of a hybrid's correction to the bands, 3 runs: 1 to 2 s each on 4 vCPUs (Intel Xeon), summing to 4 s.", "Our DFT code, HSE06 single point with band energies, 2 runs (12 atoms, 32 k-points, light settings): 2.2 min (bands at 28 k-points) and 2.5 min (bands at 20 k-points) on 16 vCPUs (Intel Xeon).", "BoltzTraP2, band interpolation and Boltzmann transport (12 atoms, 11 bands, 187 irreducible k-points): 6 s on 4 vCPUs (Intel Xeon).", "BoltzTraP2, band interpolation and search for valleys (12 atoms, 11 bands, 187 irreducible k-points): 2 s on 4 vCPUs (Intel Xeon).", "Together these used 84 vCPU-minutes."]}}